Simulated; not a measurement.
{"formula": "Sr3CoN3", "space_group": "P6_3/m", "property": "band gap", "method": {"name": "HSE06, without phonons or spin–orbit coupling", "program": "dft", "known_error": "In our tests on 44 magnetic insulators of 3d metals, HSE06 missed the measured gap, mostly an edge of absorption, by 0.7 eV on average, and was usually too wide."}, "notes": ["Whether the gap is direct is judged in the zone of the magnetic cell, which is twice as large as the crystal's primitive cell and folds its bands.", "HSE06 can open a false gap in a magnetic chalcogenide, pnictide or intermetallic compound of V, Cr, Fe, Co or Ni that is really a metal, or make a real gap far too wide: in one of our tests three times the measured one.", "The remaining notes are on the crystal's structure and ground state.", "r²SCAN can choose the wrong magnetic order, or give one to a crystal that really has none."], "caution": "The crystal's structure or ground state is in some doubt; see the notes after the results.", "structure": {"cell": {"a": 7.611, "c": 5.277}, "sites": [["Sr", "6h", 0.3649, 0.0777, 0.25], ["Co", "2c", "1/3", "2/3", 0.25], ["N", "6h", 0.1097, 0.6941, 0.25]], "relaxed_in": "r²SCAN", "starting_structure": "a calculated one from the Materials Project"}, "values": {"band_gap_eV": 1.14, "gap_type": "direct", "least_direct_gap_eV": 1.14}, "ground_state": {"method": "r²SCAN", "program": "dft", "energy_above_hull_meV_per_atom": 0, "band_gap_eV": 0.27, "magnetic_order": "antiferromagnetic", "kind_of_order_is_decided_in_this_method": false}, "notes_on_the_results": {"notes": ["The remaining notes are on the crystal's structure and ground state.", "The magnetic order is undecided, since the states that were compared may fill their orbitals differently.", "Calculated moments can open a gap as narrow as this crystal's in one that is really a metal, as r²SCAN's do in TaSe₂, though a real gap may also be wider."]}, "run_times": {"this_property": ["HSE06 single point with band energies (28 atoms, 18 k-points, bands at 6 k-points, spin-polarised): 95 s on 16 vCPUs (AMD EPYC)."]}}